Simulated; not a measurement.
{"formula": "Ag2BiSbSe4", "space_group": "Imma", "property": "Mössbauer parameters", "of": {"nucleus": "121Sb"}, "method": {"name": "r²SCAN", "program": "dft", "known_error": "In our tests its isomer shifts missed 16 measured ones by 0.5 mm/s on average, and its quadrupole couplings missed 83 measured ones of various elements, three of them Sb's, by 10% in the median."}, "notes": ["The parameters are for atoms at rest. Velocities are for the γ ray of 37.13 keV. The coupling is eQVzz, for the ground level's tabulated quadrupole moment Q of −543 mb (Stone, IAEA, INDC(NDS)-0833, 2021).", "The isomer shift is against InSb, from the density at the nucleus by a straight line that is fitted to the measured shifts of 16 sites. In our tests that line put InSb itself at +0.47 mm/s, and not at zero. How well it ranks similar crystals hasn't been tested.", "Spin–orbit coupling is left out, which can move the gradients at and beside Bi and Sb. In our tests it moved some heavy elements' by next to nothing, and Bi's in Bi₂Se₃ by over half.", "The remaining notes are on the crystal's structure and ground state.", "r²SCAN puts Cu's and Ag's filled d levels too high, so such a compound's gap is typically 0.6 to 1.1 eV too narrow, and can close."], "structure": {"cell": {"a": 8.181, "b": 8.224, "c": 11.604}, "sites": [["Ag", "4a", 0, 0, 0], ["Ag", "4c", 0.25, 0.25, 0.25], ["Bi", "4b", 0, 0, 0.5], ["Sb", "4d", 0.25, 0.25, 0.75], ["Se", "8h", 0, 0.0015, 0.246], ["Se", "8i", 0.2419, 0.25, 0.0007]], "relaxed_in": "r²SCAN", "starting_structure": "a calculated one from the Alexandria database"}, "values": {"sites": {"Sb": {"isomer_shift_mm_per_s": -7.62, "quadrupole_coupling_mm_per_s": 0.38, "Vzz_1e21_V_per_m2": -0.86, "asymmetry": 0.34, "Vzz_axis": "at 54° to its shortest bond (to Se)"}}}, "ground_state": {"method": "r²SCAN", "program": "dft", "energy_above_hull_meV_per_atom": 18, "magnetic_order": "none"}, "notes_on_the_results": {"notes": ["By Löwdin's projections, Sb's valence shell holds 1.95 s and 2.44 p electrons, of which the p orbital along the axis of Vzz holds 0.82 electrons, and the two across it 0.81 each on average. These counts move charge from anions to cations, so they compare only between sites with like neighbours, and to about 0.03 electron. In our tests an imbalance of under 0.2 electron followed the gradient poorly. In a few test crystals an s electron was worth about −19 mm/s of shift, and a p electron +1."]}, "run_times": {"this_property": ["r²SCAN single point with electric field gradients (16 atoms, 5×5×5 k-mesh): 28 s on 4 vCPUs (AMD EPYC).", "r²SCAN single point (16 atoms, 5×5×5 k-mesh): 56 s on 4 vCPUs (AMD EPYC).", "Together these used 5.6 vCPU-minutes."]}}